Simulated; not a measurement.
{"material": "amorphous Ca₀.₉Ti₀.₁O₁.₁ on 4H-SiC", "family": "amorphous insulators on GaN and silicon carbide", "design": {"channel": "4H-SiC", "host": "Ca", "guest": "Ti", "share": 0.1, "nitrogen": 0}, "what": "one periodic stack of amorphous Ca₀.₉Ti₀.₁O₁.₁ and 4H-SiC(0001), with two interfaces", "formula": "Ca44Ti5C120H24O66Si120", "method": "Quenched from the melt with the learned potential PET-MAD, and partly relaxed in r²SCAN with the channel's inner planes held. The barriers use this stack's line-up, HSE06 edges for the channel, and dielectric-dependent PBE0 edges for the vibrating glass. The channel is two mirrored halves, whose backs are capped with hydrogen and face each other across a gap.", "check_against_measurements": {"summary": "Barriers for holes were compared with 18 photoemission values from three groups, mostly of simple oxides on GaN. A change of insulator within one group's values was 0.63 eV off, against 1.03 eV for predicting no change, but among the metal oxides alone it was hardly better than predicting no change. Barriers for electrons failed the same check (1.6 eV off, no better than no change), and oxynitrides, the interface's own dipole and the other properties are unchecked.", "properties": {"barrier for holes": {"bar": "missed, with an error in a change of 0.63 eV, where 0.5 was allowed and predicting no change gives 1.03", "least_change_taken_as_resolved": "0.65 eV"}}, "failed": {"barrier for electrons": "an error in a change of 1.63 eV, against a bar of 0.50 and 1.60 for predicting no change"}}, "known_limit": "Against 12 measured cases on GaN and SiC, ten of this method's conduction edges were within about 0.8 eV, as often high as low. MgO's was about 3 eV too low, and that of an oxide of Al and Ti 1.5 eV too high. So a change in the barrier for electrons between insulators was no better than predicting none.", "caveats": ["By our own rule, a cell is partly crystallised if its cations' strongest Bragg peak is over half a perfect crystal's. Glassy ones have 0.15 to 0.4 of it, and some lie between.", "The hybrid's gaps of these glasses can miss those of real films by about 2 eV either way. Silica's is 9.9 eV against a measured 8.9 (Afanas'ev and Stesmans, 2000), and MgO's barriers on GaN are 2.3 eV for holes and 0.1 for electrons, against a measured 1.2 and 2.8 (Supardan and colleagues, 2019)."], "quench_ps": 13.8, "partly_crystallised": false, "strongest_bragg_peak_of_the_cations": 0.24, "barriers_ev": {"electrons": -0.889, "holes": 2.89}, "r2scan_gap_at_one_k_point_ev": 1.212, "largest_force_left_ev_angstrom": 0.08, "structure_from_learned_potential": {"lattice_angstrom": [[9.228, 5.328, 0.0], [-9.228, 5.328, 0.0], [0.0, 0.0, 50.72]], "sites_fractional": [["Si", 0.0, 0.4997, 0.5407], ["Si", 0.1659, 0.8352, 0.5409], ["Si", 0.999, 0.0014, 0.542], ["Si", 0.1676, 0.3369, 0.5402], ["Si", 0.3332, 0.6664, 0.5411], ["Si", 0.3328, 0.1687, 0.5399], ["Si", 0.4993, 0.498, 0.5386], ["Si", 0.6659, 0.8345, 0.541], ["Si", 0.495, 0.9952, 0.541], ["Si", 0.6659, 0.3357, 0.5401], ["Si", 0.8313, 0.6663, 0.5418], ["Si", 0.8358, 0.1684, 0.5415], ["C", 0.1667, 0.6678, 0.5284], ["C", 0.3323, 0.0015, 0.5281], ["C", 0.1651, 0.1667, 0.5285], ["C", 0.3338, 0.5014, 0.5275], ["C", 0.4991, 0.8324, 0.528], ["C", 0.4998, 0.3318, 0.527], ["C", 0.6668, 0.6676, 0.5282], ["C", 0.8338, 0.001, 0.5286], ["C", 0.6657, 0.1667, 0.5294], ["C", 0.8327, 0.5008, 0.5284], ["C", 0.9978, 0.8343, 0.5289], ["C", 0.9997, 0.3338, 0.5278], ["Si", 0.1668, 0.6668, 0.4911], ["Si", 0.3332, 0.0002, 0.4909], ["Si", 0.1658, 0.1661, 0.491], ["Si", 0.3332, 0.5006, 0.4906], ["Si", 0.4997, 0.8329, 0.491], ["Si", 0.5, 0.3326, 0.4902], ["Si", 0.6671, 0.6673, 0.4909], ["Si", 0.8336, 0.0002, 0.4912], ["Si", 0.6666, 0.1666, 0.4913], ["Si", 0.8332, 0.5003, 0.491], ["Si", 0.9993, 0.8336, 0.4913], ["Si", 0.9997, 0.3333, 0.4909], ["C", 0.1667, 0.5, 0.4784], ["C", 0.3333, 0.8333, 0.4784], ["C", 0.1667, 1.0, 0.4784], ["C", 0.3333, 0.3333, 0.4784], ["C", 0.5, 0.6667, 0.4784], ["C", 0.5, 0.1667, 0.4784], ["C", 0.6667, 0.5, 0.4784], ["C", 0.8333, 0.8333, 0.4784], ["C", 0.6667, 1.0, 0.4784], ["C", 0.8333, 0.3333, 0.4784], ["C", 0.0, 0.6667, 0.4784], ["C", 0.0, 0.1667, 0.4784], ["Si", 0.1667, 0.5, 0.441], ["Si", 0.3333, 0.8333, 0.441], ["Si", 0.1667, 1.0, 0.441], ["Si", 0.3333, 0.3333, 0.441], ["Si", 0.5, 0.6667, 0.441], ["Si", 0.5, 0.1667, 0.441], ["Si", 0.6667, 0.5, 0.441], ["Si", 0.8333, 0.8333, 0.441], ["Si", 0.6667, 1.0, 0.441], ["Si", 0.8333, 0.3333, 0.441], ["Si", 0.0, 0.6667, 0.441], ["Si", 0.0, 0.1667, 0.441], ["C", 0.1667, 0.6667, 0.4286], ["C", 0.3333, 0.0, 0.4286], ["C", 0.1667, 0.1667, 0.4286], ["C", 0.3333, 0.5, 0.4286], ["C", 0.5, 0.8333, 0.4286], ["C", 0.5, 0.3333, 0.4286], ["C", 0.6667, 0.6667, 0.4286], ["C", 0.8333, 0.0, 0.4286], ["C", 0.6667, 0.1667, 0.4286], ["C", 0.8333, 0.5, 0.4286], ["C", 0.0, 0.8333, 0.4286], ["C", 0.0, 0.3333, 0.4286], ["Si", 0.1667, 0.6667, 0.3914], ["Si", 0.3333, 0.0, 0.3914], ["Si", 0.1667, 0.1667, 0.3914], ["Si", 0.3333, 0.5, 0.3914], ["Si", 0.5, 0.8333, 0.3914], ["Si", 0.5, 0.3333, 0.3914], ["Si", 0.6667, 0.6667, 0.3914], ["Si", 0.8333, 0.0, 0.3914], ["Si", 0.6667, 0.1667, 0.3914], ["Si", 0.8333, 0.5, 0.3914], ["Si", 0.0, 0.8333, 0.3914], ["Si", 0.0, 0.3333, 0.3914], ["C", 1.0, 0.5, 0.3791], ["C", 0.1667, 0.8333, 0.3791], ["C", 0.0, 0.0, 0.3791], ["C", 0.1667, 0.3333, 0.3791], ["C", 0.3333, 0.6667, 0.3791], ["C", 0.3333, 0.1667, 0.3791], ["C", 0.5, 0.5, 0.3791], ["C", 0.6667, 0.8333, 0.3791], ["C", 0.5, 1.0, 0.3791], ["C", 0.6667, 0.3333, 0.3791], ["C", 0.8333, 0.6667, 0.3791], ["C", 0.8333, 0.1667, 0.3791], ["Si", 1.0, 0.5, 0.3417], ["Si", 0.1667, 0.8333, 0.3417], ["Si", 0.0, 0.0, 0.3417], ["Si", 0.1667, 0.3333, 0.3417], ["Si", 0.3333, 0.6667, 0.3417], ["Si", 0.3333, 0.1667, 0.3417], ["Si", 0.5, 0.5, 0.3417], ["Si", 0.6667, 0.8333, 0.3417], ["Si", 0.5, 1.0, 0.3417], ["Si", 0.6667, 0.3333, 0.3417], ["Si", 0.8333, 0.6667, 0.3417], ["Si", 0.8333, 0.1667, 0.3417], ["C", 0.1667, 0.6667, 0.3293], ["C", 0.3333, 0.0, 0.3293], ["C", 0.1667, 0.1667, 0.3293], ["C", 0.3333, 0.5, 0.3293], ["C", 0.5, 0.8333, 0.3293], ["C", 0.5, 0.3333, 0.3293], ["C", 0.6667, 0.6667, 0.3293], ["C", 0.8333, 0.0, 0.3293], ["C", 0.6667, 0.1667, 0.3293], ["C", 0.8333, 0.5, 0.3293], ["C", 0.0, 0.8333, 0.3293], ["C", 0.0, 0.3333, 0.3293], ["H", 0.1667, 0.6667, 0.3082], ["H", 0.3333, 0.0, 0.3082], ["H", 0.1667, 0.1667, 0.3082], ["H", 0.3333, 0.5, 0.3082], ["H", 0.5, 0.8333, 0.3082], ["H", 0.5, 0.3333, 0.3082], ["H", 0.6667, 0.6667, 0.3082], ["H", 0.8333, 0.0, 0.3082], ["H", 0.6667, 0.1667, 0.3082], ["H", 0.8333, 0.5, 0.3082], ["H", 0.0, 0.8333, 0.3082], ["H", 0.0, 0.3333, 0.3082], ["Si", 0.0051, 0.506, 0.0005], ["Si", 0.1663, 0.8354, 0.0011], ["Si", 0.0009, 0.0038, 0.9994], ["Si", 0.1718, 0.345, 0.9991], ["Si", 0.3361, 0.6711, 0.0014], ["Si", 0.3376, 0.171, 0.9987], ["Si", 0.5028, 0.5041, 0.999], ["Si", 0.6689, 0.8365, 0.0008], ["Si", 0.508, 0.0029, 0.9991], ["Si", 0.6696, 0.3366, 0.9992], ["Si", 0.8349, 0.6727, 0.9995], ["Si", 0.8369, 0.1722, 0.9984], ["C", 0.1689, 0.6709, 0.0132], ["C", 0.3365, 0.0032, 0.0114], ["C", 0.1699, 0.1733, 0.0107], ["C", 0.3373, 0.5043, 0.0127], ["C", 0.5024, 0.8362, 0.0131], ["C", 0.5022, 0.3365, 0.0117], ["C", 0.6684, 0.6686, 0.0124], ["C", 0.8361, 0.0054, 0.0122], ["C", 0.671, 0.1711, 0.0121], ["C", 0.8367, 0.5052, 0.0116], ["C", 0.0012, 0.8379, 0.0127], ["C", 0.0031, 0.3379, 0.012], ["Si", 0.1669, 0.6673, 0.0501], ["Si", 0.3342, 0.0009, 0.0491], ["Si", 0.1673, 0.1682, 0.0489], ["Si", 0.3341, 0.5003, 0.0496], ["Si", 0.5005, 0.834, 0.0498], ["Si", 0.5002, 0.3336, 0.0491], ["Si", 0.6668, 0.6665, 0.0495], ["Si", 0.8338, 0.0012, 0.0493], ["Si", 0.6675, 0.1673, 0.0492], ["Si", 0.8338, 0.5008, 0.0493], ["Si", 0.9998, 0.8341, 0.0497], ["Si", 0.0003, 0.3337, 0.0494], ["C", 0.1667, 0.5, 0.0619], ["C", 0.3333, 0.8333, 0.0619], ["C", 0.1667, 1.0, 0.0619], ["C", 0.3333, 0.3333, 0.0619], ["C", 0.5, 0.6667, 0.0619], ["C", 0.5, 0.1667, 0.0619], ["C", 0.6667, 0.5, 0.0619], ["C", 0.8333, 0.8333, 0.0619], ["C", 0.6667, 1.0, 0.0619], ["C", 0.8333, 0.3333, 0.0619], ["C", 0.0, 0.6667, 0.0619], ["C", 0.0, 0.1667, 0.0619], ["Si", 0.1667, 0.5, 0.0993], ["Si", 0.3333, 0.8333, 0.0993], ["Si", 0.1667, 1.0, 0.0993], ["Si", 0.3333, 0.3333, 0.0993], ["Si", 0.5, 0.6667, 0.0993], ["Si", 0.5, 0.1667, 0.0993], ["Si", 0.6667, 0.5, 0.0993], ["Si", 0.8333, 0.8333, 0.0993], ["Si", 0.6667, 1.0, 0.0993], ["Si", 0.8333, 0.3333, 0.0993], ["Si", 0.0, 0.6667, 0.0993], ["Si", 0.0, 0.1667, 0.0993], ["C", 0.1667, 0.6667, 0.1117], ["C", 0.3333, 0.0, 0.1117], ["C", 0.1667, 0.1667, 0.1117], ["C", 0.3333, 0.5, 0.1117], ["C", 0.5, 0.8333, 0.1117], ["C", 0.5, 0.3333, 0.1117], ["C", 0.6667, 0.6667, 0.1117], ["C", 0.8333, 0.0, 0.1117], ["C", 0.6667, 0.1667, 0.1117], ["C", 0.8333, 0.5, 0.1117], ["C", 0.0, 0.8333, 0.1117], ["C", 0.0, 0.3333, 0.1117], ["Si", 0.1667, 0.6667, 0.1489], ["Si", 0.3333, 0.0, 0.1489], ["Si", 0.1667, 0.1667, 0.1489], ["Si", 0.3333, 0.5, 0.1489], ["Si", 0.5, 0.8333, 0.1489], ["Si", 0.5, 0.3333, 0.1489], ["Si", 0.6667, 0.6667, 0.1489], ["Si", 0.8333, 0.0, 0.1489], ["Si", 0.6667, 0.1667, 0.1489], ["Si", 0.8333, 0.5, 0.1489], ["Si", 0.0, 0.8333, 0.1489], ["Si", 0.0, 0.3333, 0.1489], ["C", 1.0, 0.5, 0.1612], ["C", 0.1667, 0.8333, 0.1612], ["C", 0.0, 0.0, 0.1612], ["C", 0.1667, 0.3333, 0.1612], ["C", 0.3333, 0.6667, 0.1612], ["C", 0.3333, 0.1667, 0.1612], ["C", 0.5, 0.5, 0.1612], ["C", 0.6667, 0.8333, 0.1612], ["C", 0.5, 1.0, 0.1612], ["C", 0.6667, 0.3333, 0.1612], ["C", 0.8333, 0.6667, 0.1612], ["C", 0.8333, 0.1667, 0.1612], ["Si", 1.0, 0.5, 0.1986], ["Si", 0.1667, 0.8333, 0.1986], ["Si", 0.0, 0.0, 0.1986], ["Si", 0.1667, 0.3333, 0.1986], ["Si", 0.3333, 0.6667, 0.1986], ["Si", 0.3333, 0.1667, 0.1986], ["Si", 0.5, 0.5, 0.1986], ["Si", 0.6667, 0.8333, 0.1986], ["Si", 0.5, 1.0, 0.1986], ["Si", 0.6667, 0.3333, 0.1986], ["Si", 0.8333, 0.6667, 0.1986], ["Si", 0.8333, 0.1667, 0.1986], ["C", 0.1667, 0.6667, 0.211], ["C", 0.3333, 0.0, 0.211], ["C", 0.1667, 0.1667, 0.211], ["C", 0.3333, 0.5, 0.211], ["C", 0.5, 0.8333, 0.211], ["C", 0.5, 0.3333, 0.211], ["C", 0.6667, 0.6667, 0.211], ["C", 0.8333, 0.0, 0.211], ["C", 0.6667, 0.1667, 0.211], ["C", 0.8333, 0.5, 0.211], ["C", 0.0, 0.8333, 0.211], ["C", 0.0, 0.3333, 0.211], ["H", 0.1667, 0.6667, 0.2321], ["H", 0.3333, 0.0, 0.2321], ["H", 0.1667, 0.1667, 0.2321], ["H", 0.3333, 0.5, 0.2321], ["H", 0.5, 0.8333, 0.2321], ["H", 0.5, 0.3333, 0.2321], ["H", 0.6667, 0.6667, 0.2321], ["H", 0.8333, 0.0, 0.2321], ["H", 0.6667, 0.1667, 0.2321], ["H", 0.8333, 0.5, 0.2321], ["H", 0.0, 0.8333, 0.2321], ["H", 0.0, 0.3333, 0.2321], ["O", 0.1017, 0.4703, 0.683], ["Ca", 0.8926, 0.5628, 0.8849], ["Ca", 0.9111, 0.8359, 0.8301], ["O", 0.82, 0.2299, 0.7424], ["Ca", 0.1708, 0.1882, 0.9415], ["O", 0.7078, 0.1479, 0.8772], ["O", 0.4762, 0.2194, 0.8581], ["Ca", 0.2218, 0.5346, 0.883], ["O", 0.6582, 0.3424, 0.5739], ["O", 0.4354, 0.0484, 0.9041], ["Ca", 0.5211, 0.3551, 0.9398], ["O", 0.4783, 0.1842, 0.6162], ["O", 0.1316, 0.9877, 0.8467], ["O", 0.1727, 0.3463, 0.572], ["Ca", 0.3848, 0.7304, 0.7089], ["O", 0.9155, 0.2187, 0.8246], ["O", 0.4853, 0.439, 0.6201], ["O", 0.7016, 0.0806, 0.6342], ["O", 0.0841, 0.9488, 0.922], ["Ca", 0.2282, 0.0532, 0.8871], ["Ca", 0.4746, 0.7808, 0.768], ["O", 0.7962, 0.4216, 0.644], ["O", 0.0622, 0.3968, 0.9185], ["O", 0.3091, 0.663, 0.9197], ["Ca", 0.5323, 0.1047, 0.7646], ["O", 0.0657, 0.6876, 0.6231], ["Ca", 0.6065, 0.606, 0.7136], ["O", 0.4842, 0.6376, 0.8697], ["O", 0.0341, 0.5124, 0.8608], ["Ca", 0.8153, 0.9913, 0.6012], ["O", 0.1526, 0.8246, 0.9683], ["Ca", 0.5836, 0.8498, 0.6491], ["O", 0.4389, 0.8998, 0.8491], ["O", 0.9014, 0.1136, 0.6893], ["Ca", 0.1557, 0.4937, 0.6003], ["O", 0.4711, 0.4557, 0.6804], ["Ca", 0.1025, 0.1592, 0.8242], ["O", 0.3464, 0.09, 0.7868], ["O", 0.3341, 0.6623, 0.5735], ["Ca", 0.8734, 0.1285, 0.7819], ["O", 0.4992, 0.4803, 0.5704], ["O", 0.9988, 0.9992, 0.9672], ["O", 0.6678, 0.8345, 0.9691], ["Ca", 0.3112, 0.8215, 0.6011], ["O", 0.3402, 0.1709, 0.9659], ["Ca", 0.682, 0.0542, 0.7111], ["O", 0.7609, 0.8067, 0.6346], ["O", 0.1107, 0.3078, 0.6296], ["Ca", 0.4829, 0.8753, 0.8906], ["O", 0.1789, 0.3704, 0.9662], ["Ca", 0.8172, 0.9913, 0.9432], ["Ca", 0.7561, 0.3889, 0.7221], ["Ca", 0.17, 0.1973, 0.5992], ["O", 0.7268, 0.8797, 0.848], ["O", 0.8305, 0.6616, 0.5741], ["O", 0.8361, 0.1658, 0.5736], ["Ca", 0.85, 0.8857, 0.6785], ["Ti", 0.1703, 0.5247, 0.9453], ["O", 0.1686, 0.8443, 0.5727], ["Ca", 0.6487, 0.149, 0.5952], ["O", 0.4819, 0.9802, 0.5728], ["O", 0.684, 0.3672, 0.9054], ["Ca", 0.3407, 0.0211, 0.8281], ["O", 0.3386, 0.1881, 0.5727], ["O", 0.501, 0.5069, 0.9668], ["O", 0.3365, 0.2795, 0.9077], ["O", 0.1458, 0.2823, 0.7861], ["O", 0.3793, 0.6772, 0.6304], ["Ca", 0.0496, 0.2867, 0.7173], ["Ca", 0.1549, 0.0814, 0.7676], ["Ti", 0.0033, 0.7878, 0.9446], ["Ca", 0.6648, 0.5544, 0.6532], ["O", 0.001, 0.0066, 0.5753], ["O", 0.4305, 0.6129, 0.7375], ["O", 0.6144, 0.9867, 0.7928], ["Ca", 0.9551, 0.2813, 0.8668], ["Ti", 0.578, 0.2031, 0.8857], ["Ca", 0.4127, 0.2658, 0.7081], ["O", 0.6124, 0.8184, 0.6914], ["Ca", 0.9996, 0.8236, 0.599], ["O", 0.9572, 0.9723, 0.7949], ["Ca", 0.5182, 0.6464, 0.5978], ["O", 0.8456, 0.1802, 0.9662], ["O", 0.5163, 0.9973, 0.9676], ["Ca", 0.3454, 0.9807, 0.9451], ["O", 0.673, 0.8374, 0.908], ["Ca", 0.3591, 0.4206, 0.7635], ["O", 0.998, 0.4937, 0.5725], ["O", 0.4687, 0.9201, 0.7356], ["Ca", 0.6021, 0.2127, 0.6536], ["Ca", 0.4119, 0.3899, 0.8688], ["O", 0.5747, 0.4079, 0.738], ["O", 0.6002, 0.2083, 0.6968], ["Ca", 0.2962, 0.4672, 0.6561], ["Ca", 0.4885, 0.748, 0.8289], ["O", 0.3241, 0.6608, 0.9694], ["Ti", 0.6805, 0.7583, 0.8758], ["O", 0.8275, 0.6603, 0.6877], ["O", 0.1971, 0.3512, 0.8541], ["Ca", 0.682, 0.0652, 0.834], ["O", 0.6741, 0.342, 0.9674], ["O", 0.786, 0.6756, 0.8673], ["O", 0.8442, 0.6884, 0.9671], ["O", 0.0232, 0.512, 0.9677], ["Ca", 0.9268, 0.2612, 0.6559], ["Ca", 0.858, 0.5077, 0.6011], ["Ca", 0.507, 0.685, 0.9426], ["Ti", 0.4935, 0.3259, 0.5938], ["O", 0.2185, 0.2309, 0.7316], ["O", 0.6661, 0.8349, 0.5731], ["Ca", 0.9939, 0.602, 0.6642], ["Ca", 0.8398, 0.3567, 0.9404], ["O", 0.3587, 0.6034, 0.7979], ["Ca", 0.1392, 0.4465, 0.8146], ["O", 0.9854, 0.6475, 0.9239]]}, "structure_after_r2scan": {"lattice_angstrom": [[9.228, 5.328, 0.0], [-9.228, 5.328, 0.0], [0.0, 0.0, 50.72]], "sites_fractional": [["Si", 1.0, 0.4981, 0.5405], ["Si", 0.165, 0.8333, 0.5406], ["Si", 0.9978, 0.9989, 0.5415], ["Si", 0.1668, 0.3359, 0.5401], ["Si", 0.3324, 0.6649, 0.5409], ["Si", 0.3315, 0.1665, 0.5393], ["Si", 0.4988, 0.4958, 0.5384], ["Si", 0.6642, 0.8322, 0.5406], ["Si", 0.4945, 0.9937, 0.5407], ["Si", 0.6647, 0.3333, 0.5397], ["Si", 0.8303, 0.6646, 0.5414], ["Si", 0.8349, 0.1665, 0.5415], ["C", 0.1661, 0.6664, 0.5284], ["C", 0.3315, 0.9997, 0.5281], ["C", 0.1641, 0.1657, 0.5285], ["C", 0.3335, 0.5, 0.5276], ["C", 0.4981, 0.831, 0.5279], ["C", 0.499, 0.3299, 0.5268], ["C", 0.6658, 0.6658, 0.5281], ["C", 0.8327, 0.9992, 0.5286], ["C", 0.6651, 0.1649, 0.5293], ["C", 0.8322, 0.499, 0.5285], ["C", 0.9973, 0.8325, 0.5288], ["C", 0.9989, 0.3321, 0.5279], ["Si", 0.1667, 0.6666, 0.491], ["Si", 0.333, 0.9999, 0.4908], ["Si", 0.1656, 0.166, 0.4909], ["Si", 0.3332, 0.5004, 0.4906], ["Si", 0.4994, 0.8326, 0.4908], ["Si", 0.4999, 0.3324, 0.49], ["Si", 0.6668, 0.6669, 0.4908], ["Si", 0.8335, 0.9999, 0.4911], ["Si", 0.6665, 0.1663, 0.4912], ["Si", 0.8332, 0.4999, 0.4909], ["Si", 0.9991, 0.8332, 0.4912], ["Si", 0.9996, 0.3329, 0.4908], ["C", 0.1667, 0.5, 0.4784], ["C", 0.3333, 0.8333, 0.4784], ["C", 0.1667, 1.0, 0.4784], ["C", 0.3333, 0.3333, 0.4784], ["C", 0.5, 0.6667, 0.4784], ["C", 0.5, 0.1667, 0.4784], ["C", 0.6667, 0.5, 0.4784], ["C", 0.8333, 0.8333, 0.4784], ["C", 0.6667, 1.0, 0.4784], ["C", 0.8333, 0.3333, 0.4784], ["C", 0.0, 0.6667, 0.4784], ["C", 0.0, 0.1667, 0.4784], ["Si", 0.1667, 0.5, 0.441], ["Si", 0.3333, 0.8333, 0.441], ["Si", 0.1667, 1.0, 0.441], ["Si", 0.3333, 0.3333, 0.441], ["Si", 0.5, 0.6667, 0.441], ["Si", 0.5, 0.1667, 0.441], ["Si", 0.6667, 0.5, 0.441], ["Si", 0.8333, 0.8333, 0.441], ["Si", 0.6667, 1.0, 0.441], ["Si", 0.8333, 0.3333, 0.441], ["Si", 0.0, 0.6667, 0.441], ["Si", 0.0, 0.1667, 0.441], ["C", 0.1667, 0.6667, 0.4286], ["C", 0.3333, 0.0, 0.4286], ["C", 0.1667, 0.1667, 0.4286], ["C", 0.3333, 0.5, 0.4286], ["C", 0.5, 0.8333, 0.4286], ["C", 0.5, 0.3333, 0.4286], ["C", 0.6667, 0.6667, 0.4286], ["C", 0.8333, 0.0, 0.4286], ["C", 0.6667, 0.1667, 0.4286], ["C", 0.8333, 0.5, 0.4286], ["C", 0.0, 0.8333, 0.4286], ["C", 0.0, 0.3333, 0.4286], ["Si", 0.1667, 0.6667, 0.3914], ["Si", 0.3333, 0.0, 0.3914], ["Si", 0.1667, 0.1667, 0.3914], ["Si", 0.3333, 0.5, 0.3914], ["Si", 0.5, 0.8333, 0.3914], ["Si", 0.5, 0.3333, 0.3914], ["Si", 0.6667, 0.6667, 0.3914], ["Si", 0.8333, 0.0, 0.3914], ["Si", 0.6667, 0.1667, 0.3914], ["Si", 0.8333, 0.5, 0.3914], ["Si", 0.0, 0.8333, 0.3914], ["Si", 0.0, 0.3333, 0.3914], ["C", 1.0, 0.5, 0.3791], ["C", 0.1667, 0.8333, 0.3791], ["C", 0.0, 0.0, 0.3791], ["C", 0.1667, 0.3333, 0.3791], ["C", 0.3333, 0.6667, 0.3791], ["C", 0.3333, 0.1667, 0.3791], ["C", 0.5, 0.5, 0.3791], ["C", 0.6667, 0.8333, 0.3791], ["C", 0.5, 1.0, 0.3791], ["C", 0.6667, 0.3333, 0.3791], ["C", 0.8333, 0.6667, 0.3791], ["C", 0.8333, 0.1667, 0.3791], ["Si", 1.0, 0.5, 0.3417], ["Si", 0.1667, 0.8333, 0.3417], ["Si", 0.0, 0.0, 0.3417], ["Si", 0.1667, 0.3333, 0.3417], ["Si", 0.3333, 0.6667, 0.3417], ["Si", 0.3333, 0.1667, 0.3417], ["Si", 0.5, 0.5, 0.3417], ["Si", 0.6667, 0.8333, 0.3417], ["Si", 0.5, 1.0, 0.3417], ["Si", 0.6667, 0.3333, 0.3417], ["Si", 0.8333, 0.6667, 0.3417], ["Si", 0.8333, 0.1667, 0.3417], ["C", 0.1667, 0.6667, 0.3293], ["C", 0.3333, 0.0, 0.3293], ["C", 0.1667, 0.1667, 0.3293], ["C", 0.3333, 0.5, 0.3293], ["C", 0.5, 0.8333, 0.3293], ["C", 0.5, 0.3333, 0.3293], ["C", 0.6667, 0.6667, 0.3293], ["C", 0.8333, 0.0, 0.3293], ["C", 0.6667, 0.1667, 0.3293], ["C", 0.8333, 0.5, 0.3293], ["C", 0.0, 0.8333, 0.3293], ["C", 0.0, 0.3333, 0.3293], ["H", 0.1667, 0.6667, 0.3082], ["H", 0.3333, 0.0, 0.3082], ["H", 0.1667, 0.1667, 0.3082], ["H", 0.3333, 0.5, 0.3082], ["H", 0.5, 0.8333, 0.3082], ["H", 0.5, 0.3333, 0.3082], ["H", 0.6667, 0.6667, 0.3082], ["H", 0.8333, 0.0, 0.3082], ["H", 0.6667, 0.1667, 0.3082], ["H", 0.8333, 0.5, 0.3082], ["H", 0.0, 0.8333, 0.3082], ["H", 0.0, 0.3333, 0.3082], ["Si", 0.0032, 0.5019, 0.0007], ["Si", 0.1636, 0.8312, 0.0011], ["Si", 0.9983, 1.0, 0.9994], ["Si", 0.1699, 0.3402, 0.9998], ["Si", 0.3336, 0.6672, 0.0015], ["Si", 0.3357, 0.1679, 0.9989], ["Si", 0.5011, 0.5005, 0.9993], ["Si", 0.6667, 0.8329, 0.0009], ["Si", 0.5061, 0.9995, 0.9989], ["Si", 0.6676, 0.3332, 0.9994], ["Si", 0.833, 0.6692, 0.9997], ["Si", 0.8344, 0.1685, 0.9988], ["C", 0.167, 0.6677, 0.0131], ["C", 0.3345, 0.9997, 0.0111], ["C", 0.1679, 0.1694, 0.0108], ["C", 0.3356, 0.5013, 0.0127], ["C", 0.5003, 0.8329, 0.0129], ["C", 0.5007, 0.3336, 0.0118], ["C", 0.6669, 0.6658, 0.0124], ["C", 0.834, 0.0019, 0.0122], ["C", 0.6687, 0.1679, 0.012], ["C", 0.8352, 0.502, 0.0115], ["C", 0.9995, 0.8347, 0.0126], ["C", 0.0014, 0.3346, 0.0121], ["Si", 0.1666, 0.6668, 0.0501], ["Si", 0.3338, 0.0001, 0.0491], ["Si", 0.1669, 0.1674, 0.049], ["Si", 0.334, 0.5, 0.0497], ["Si", 0.5, 0.8333, 0.0498], ["Si", 0.5, 0.3332, 0.0492], ["Si", 0.6666, 0.6661, 0.0495], ["Si", 0.8334, 0.0006, 0.0494], ["Si", 0.667, 0.1666, 0.0492], ["Si", 0.8336, 0.5003, 0.0493], ["Si", 0.9994, 0.8335, 0.0497], ["Si", 0.9999, 0.3331, 0.0495], ["C", 0.1667, 0.5, 0.0619], ["C", 0.3333, 0.8333, 0.0619], ["C", 0.1667, 1.0, 0.0619], ["C", 0.3333, 0.3333, 0.0619], ["C", 0.5, 0.6667, 0.0619], ["C", 0.5, 0.1667, 0.0619], ["C", 0.6667, 0.5, 0.0619], ["C", 0.8333, 0.8333, 0.0619], ["C", 0.6667, 1.0, 0.0619], ["C", 0.8333, 0.3333, 0.0619], ["C", 0.0, 0.6667, 0.0619], ["C", 0.0, 0.1667, 0.0619], ["Si", 0.1667, 0.5, 0.0993], ["Si", 0.3333, 0.8333, 0.0993], ["Si", 0.1667, 1.0, 0.0993], ["Si", 0.3333, 0.3333, 0.0993], ["Si", 0.5, 0.6667, 0.0993], ["Si", 0.5, 0.1667, 0.0993], ["Si", 0.6667, 0.5, 0.0993], ["Si", 0.8333, 0.8333, 0.0993], ["Si", 0.6667, 1.0, 0.0993], ["Si", 0.8333, 0.3333, 0.0993], ["Si", 0.0, 0.6667, 0.0993], ["Si", 0.0, 0.1667, 0.0993], ["C", 0.1667, 0.6667, 0.1117], ["C", 0.3333, 0.0, 0.1117], ["C", 0.1667, 0.1667, 0.1117], ["C", 0.3333, 0.5, 0.1117], ["C", 0.5, 0.8333, 0.1117], ["C", 0.5, 0.3333, 0.1117], ["C", 0.6667, 0.6667, 0.1117], ["C", 0.8333, 0.0, 0.1117], ["C", 0.6667, 0.1667, 0.1117], ["C", 0.8333, 0.5, 0.1117], ["C", 0.0, 0.8333, 0.1117], ["C", 0.0, 0.3333, 0.1117], ["Si", 0.1667, 0.6667, 0.1489], ["Si", 0.3333, 0.0, 0.1489], ["Si", 0.1667, 0.1667, 0.1489], ["Si", 0.3333, 0.5, 0.1489], ["Si", 0.5, 0.8333, 0.1489], ["Si", 0.5, 0.3333, 0.1489], ["Si", 0.6667, 0.6667, 0.1489], ["Si", 0.8333, 0.0, 0.1489], ["Si", 0.6667, 0.1667, 0.1489], ["Si", 0.8333, 0.5, 0.1489], ["Si", 0.0, 0.8333, 0.1489], ["Si", 0.0, 0.3333, 0.1489], ["C", 1.0, 0.5, 0.1612], ["C", 0.1667, 0.8333, 0.1612], ["C", 0.0, 0.0, 0.1612], ["C", 0.1667, 0.3333, 0.1612], ["C", 0.3333, 0.6667, 0.1612], ["C", 0.3333, 0.1667, 0.1612], ["C", 0.5, 0.5, 0.1612], ["C", 0.6667, 0.8333, 0.1612], ["C", 0.5, 1.0, 0.1612], ["C", 0.6667, 0.3333, 0.1612], ["C", 0.8333, 0.6667, 0.1612], ["C", 0.8333, 0.1667, 0.1612], ["Si", 1.0, 0.5, 0.1986], ["Si", 0.1667, 0.8333, 0.1986], ["Si", 0.0, 0.0, 0.1986], ["Si", 0.1667, 0.3333, 0.1986], ["Si", 0.3333, 0.6667, 0.1986], ["Si", 0.3333, 0.1667, 0.1986], ["Si", 0.5, 0.5, 0.1986], ["Si", 0.6667, 0.8333, 0.1986], ["Si", 0.5, 1.0, 0.1986], ["Si", 0.6667, 0.3333, 0.1986], ["Si", 0.8333, 0.6667, 0.1986], ["Si", 0.8333, 0.1667, 0.1986], ["C", 0.1667, 0.6667, 0.211], ["C", 0.3333, 0.0, 0.211], ["C", 0.1667, 0.1667, 0.211], ["C", 0.3333, 0.5, 0.211], ["C", 0.5, 0.8333, 0.211], ["C", 0.5, 0.3333, 0.211], ["C", 0.6667, 0.6667, 0.211], ["C", 0.8333, 0.0, 0.211], ["C", 0.6667, 0.1667, 0.211], ["C", 0.8333, 0.5, 0.211], ["C", 0.0, 0.8333, 0.211], ["C", 0.0, 0.3333, 0.211], ["H", 0.1667, 0.6667, 0.2321], ["H", 0.3333, 0.0, 0.2321], ["H", 0.1667, 0.1667, 0.2321], ["H", 0.3333, 0.5, 0.2321], ["H", 0.5, 0.8333, 0.2321], ["H", 0.5, 0.3333, 0.2321], ["H", 0.6667, 0.6667, 0.2321], ["H", 0.8333, 0.0, 0.2321], ["H", 0.6667, 0.1667, 0.2321], ["H", 0.8333, 0.5, 0.2321], ["H", 0.0, 0.8333, 0.2321], ["H", 0.0, 0.3333, 0.2321], ["O", 0.0021, 0.42, 0.6912], ["Ca", 0.8896, 0.5422, 0.8846], ["Ca", 0.8993, 0.8092, 0.8302], ["O", 0.8145, 0.1909, 0.743], ["Ca", 0.1661, 0.1788, 0.9419], ["O", 0.6948, 0.119, 0.8777], ["O", 0.4708, 0.1951, 0.8576], ["Ca", 0.2125, 0.5035, 0.8848], ["O", 0.655, 0.3366, 0.5737], ["O", 0.4255, 0.0278, 0.9043], ["Ca", 0.5182, 0.3486, 0.9405], ["O", 0.4732, 0.1778, 0.616], ["O", 0.1205, 0.9607, 0.8465], ["O", 0.1728, 0.3463, 0.5721], ["Ca", 0.3889, 0.7073, 0.71], ["O", 0.903, 0.1874, 0.8267], ["O", 0.4728, 0.4304, 0.6199], ["O", 0.6958, 0.0708, 0.6344], ["O", 0.082, 0.9399, 0.9222], ["Ca", 0.2203, 0.0333, 0.8873], ["Ca", 0.4686, 0.7621, 0.7695], ["O", 0.7805, 0.4134, 0.6417], ["O", 0.0549, 0.3776, 0.9189], ["O", 0.3055, 0.6442, 0.9192], ["Ca", 0.5296, 0.0877, 0.7642], ["O", 0.0621, 0.6811, 0.6237], ["Ca", 0.6142, 0.5809, 0.7138], ["O", 0.4753, 0.6092, 0.8707], ["O", 0.0272, 0.482, 0.8598], ["Ca", 0.8109, 0.984, 0.6], ["O", 0.1477, 0.8174, 0.9681], ["Ca", 0.5773, 0.8393, 0.6486], ["O", 0.4247, 0.869, 0.8494], ["O", 0.8953, 0.0857, 0.6894], ["Ca", 0.154, 0.4908, 0.6007], ["O", 0.4757, 0.4277, 0.6805], ["Ca", 0.091, 0.133, 0.8251], ["O", 0.3396, 0.067, 0.7868], ["O", 0.3324, 0.6603, 0.5735], ["Ca", 0.8628, 0.1015, 0.7831], ["O", 0.4997, 0.4756, 0.5703], ["O", 0.9942, 0.9949, 0.9671], ["O", 0.6645, 0.8295, 0.9691], ["Ca", 0.3108, 0.8207, 0.5998], ["O", 0.3374, 0.1676, 0.9661], ["Ca", 0.6738, 0.0234, 0.7111], ["O", 0.7534, 0.7955, 0.6336], ["O", 0.1076, 0.2965, 0.6311], ["Ca", 0.4705, 0.8515, 0.8919], ["O", 0.1769, 0.3625, 0.9666], ["Ca", 0.8115, 0.9871, 0.9436], ["Ca", 0.7772, 0.36, 0.7182], ["Ca", 0.1642, 0.1922, 0.5979], ["O", 0.7099, 0.847, 0.8471], ["O", 0.8287, 0.6594, 0.5738], ["O", 0.835, 0.1631, 0.5737], ["Ca", 0.843, 0.8664, 0.6764], ["Ti", 0.1678, 0.511, 0.9465], ["O", 0.1661, 0.8403, 0.5726], ["Ca", 0.6487, 0.1468, 0.5952], ["O", 0.4823, 0.9796, 0.5727], ["O", 0.6786, 0.3472, 0.9049], ["Ca", 0.3315, 0.9948, 0.8283], ["O", 0.3357, 0.1829, 0.5725], ["O", 0.4982, 0.5008, 0.9669], ["O", 0.3324, 0.2615, 0.9074], ["O", 0.1289, 0.2554, 0.7871], ["O", 0.3754, 0.6592, 0.6311], ["Ca", 0.0295, 0.2523, 0.7187], ["Ca", 0.1481, 0.0603, 0.7681], ["Ti", 0.9972, 0.777, 0.9445], ["Ca", 0.6633, 0.5445, 0.6514], ["O", 0.9985, 0.0015, 0.575], ["O", 0.4407, 0.5965, 0.7391], ["O", 0.6071, 0.9699, 0.7928], ["Ca", 0.9419, 0.252, 0.8692], ["Ti", 0.57, 0.1812, 0.886], ["Ca", 0.4206, 0.2469, 0.7099], ["O", 0.6047, 0.7944, 0.6906], ["Ca", 0.9977, 0.8184, 0.5986], ["O", 0.946, 0.9432, 0.7945], ["Ca", 0.5149, 0.6419, 0.5966], ["O", 0.8423, 0.1752, 0.9665], ["O", 0.5136, 0.9931, 0.9673], ["Ca", 0.3404, 0.9776, 0.9461], ["O", 0.6698, 0.8219, 0.9073], ["Ca", 0.3365, 0.4024, 0.7652], ["O", 0.9999, 0.4925, 0.5725], ["O", 0.4614, 0.8946, 0.7362], ["Ca", 0.5944, 0.2019, 0.653], ["Ca", 0.4065, 0.3653, 0.8688], ["O", 0.5992, 0.3875, 0.7362], ["O", 0.5955, 0.1745, 0.696], ["Ca", 0.3223, 0.4411, 0.6508], ["Ca", 0.4664, 0.7107, 0.8308], ["O", 0.3191, 0.6542, 0.9691], ["Ti", 0.6712, 0.7335, 0.8761], ["O", 0.8234, 0.6505, 0.686], ["O", 0.1889, 0.323, 0.8545], ["Ca", 0.6678, 0.0339, 0.835], ["O", 0.671, 0.3368, 0.9674], ["O", 0.7784, 0.6522, 0.8674], ["O", 0.8406, 0.6821, 0.967], ["O", 0.0211, 0.5049, 0.9676], ["Ca", 0.9161, 0.2401, 0.6574], ["Ca", 0.8553, 0.5038, 0.5996], ["Ca", 0.5036, 0.6769, 0.9436], ["Ti", 0.4891, 0.3187, 0.5929], ["O", 0.2201, 0.2155, 0.7332], ["O", 0.6621, 0.8302, 0.5727], ["Ca", 0.9744, 0.583, 0.6644], ["Ca", 0.8366, 0.3486, 0.9412], ["O", 0.3377, 0.5779, 0.7981], ["Ca", 0.1186, 0.4189, 0.8181], ["O", 0.9751, 0.6358, 0.9232]]}, "definitions": "The barrier for holes is the channel's valence edge less the insulator's, and that for electrons is the insulator's conduction edge less the channel's. By our own rule, the glass's valence edge passes over one filled level for every 20 anions, which in oxides usually puts it 0.2 to 0.7 eV under the highest, and with nitrogen can put it further. Its conduction edge passes over up to as many empty levels that are spread over fewer than ten atoms.", "run_times": ["r²SCAN and HSE06 on the channel's crystal (8 atoms): 8 s on 16 vCPUs (Intel Xeon).", "melt, quench and vibrations of the glass with PET-MAD, 6 runs (111 atoms): 1,732 to 2,716 s each on 4 vCPUs (AMD EPYC).", "r²SCAN relaxation of the glass in the DFT code, 6 runs (111 atoms): 179 to 905 s each on 16 vCPUs (AMD EPYC, Intel Xeon).", "levels of the glass in the DFT code, once with HSE06 and twice with dielectric-dependent PBE0, 6 runs (111 atoms): 322 to 763 s each on 16 vCPUs (AMD EPYC, Intel Xeon).", "melt and quench of the insulator on the channel with PET-MAD, 10 runs (283 atoms): 867 to 1,650 s each on 16 vCPUs (AMD EPYC, Intel Xeon).", "r²SCAN relaxation of the stack in the DFT code, 10 runs (379 atoms): 303 to 1,277 s each on 16 vCPUs (AMD EPYC, Intel Xeon)."]}